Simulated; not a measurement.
{"formula": "Tl2Mn2SnSe6", "space_group": "C2/m", "property": "band gap", "method": {"name": "HSE06, without phonons or spin–orbit coupling", "program": "dft", "known_error": "In our tests HSE06 left no gap in two magnets that are measured to have one of about 1 eV or more."}, "notes": ["The calculation keeps the crystal's symmetry, so it could miss a gap that needs orbitals or charges to order, or atoms to pair.", "The remaining notes are on the crystal's structure and ground state.", "Without a U, r²SCAN+rVV10 can turn an insulating sulfide or selenide with moments into a metal, as r²SCAN did GaV₄S₈ in our tests, though most such metals had no gap in HSE06 either.", "r²SCAN+rVV10 can give a metal moments that are too large, or that the real one lacks, and can choose the wrong order."], "values": {"band_gap_eV": 0.0}, "structure": {"cell": {"a": 6.549, "b": 11.42, "c": 7.85, "beta": 105.08}, "sites": [["Tl", "4g", 0, 0.1602, 0], ["Mn", "4h", 0, 0.3307, 0.5], ["Sn", "2c", 0, 0, 0.5], ["Se", "4i", 0.2868, 0, 0.3068], ["Se", "8j", 0.2368, 0.171, 0.6944]], "relaxed_in": "r²SCAN+rVV10", "starting_structure": "a calculated one from the Alexandria database"}, "ground_state": {"method": "r²SCAN+rVV10", "program": "dft", "energy_above_hull_meV_per_atom": 30, "band_gap_eV": 0.0, "band_gap_with_spin_orbit_eV": 0.0, "magnetic_order": "ferromagnetic"}, "notes_on_the_results": {"notes": ["It isn't counted as a half-metal in HSE06: the minority spin has a gap of 0.53 eV, but the Fermi level lies at or beyond its lower edge."]}, "run_times": {"this_property": ["HSE06 single point with band energies, 2 runs (11 atoms, 48 k-points, bands at 12 k-points, spin-polarised): 1.8 to 2.7 min each on 16 vCPUs (Intel Xeon).", "PBEsol+U single point, 2 runs (11 atoms, 12 k-points, spin-polarised): 9 to 16 s each on 4 vCPUs.", "PBEsol+U search for the lowest filling of the orbitals (11 atoms, 12 k-points, spin-polarised, light settings): 17 s on 4 vCPUs (Intel Xeon).", "Together these used 75 vCPU-minutes."]}}